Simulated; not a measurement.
{"formula": "C14H14Br2O2Se", "space_group": "P-1", "property": "relaxed structure and formation energy", "method": {"name": "r²SCAN+rVV10", "program": "dft", "known_error": "On molecular and organic crystals with hydrogen in our tests, none with a Hubbard U, it put 14 formation energies 0.1 eV per atom below their measured enthalpies, and made volumes 5% too small, on average. Its competing phases and elements may have used any of our builds. Put on one zero, their energies agreed within 0.13 meV per atom in nine of ten, but about one magnetic run in fifty ended in another state."}, "notes": ["The hull is built from a list of measured and predicted phases of these elements, in the same method. Most of those were relaxed by a learned potential and then loosely by DFT, which in a few left the potential's cell as it was.", "The formation energy leaves out zero-point energy, which matters with so much hydrogen.", "The cohesive energy is relative to free atoms, and not to free molecules.", "An organic compound can lie far above the hull and still keep, since its bonds change only over high barriers.", "The groups are judged by their atoms' distances, and leave out bonds to metals.", "A label such as C1 counts that element's sites, in the structure's order.", "Our list of phases has no other structure of this formula, so none was compared.", "In a crystal of molecules, the gap in r²SCAN+rVV10 was typically 35 to 45% narrower than by G₀W₀ in our tests."], "values": {"formation_energy_eV_per_atom": -0.115, "energy_above_hull_meV_per_atom": 213, "cohesive_energy_eV_per_atom": 4.72, "band_gap_eV": 2.32, "gap_is_direct": true, "least_direct_gap_eV": 2.32, "density_g_per_cm3": 2.06, "volume_Å3_per_atom": 11.07, "magnetic_order": "none", "covalent_groups_of_non_metals_per_formula_unit": {"C14H14Br2O2Se": 1}, "dimensions_of_bonding": 0, "is_polar": false, "nearest_neighbours_Å": {"C–H": 1.08, "C–O": 1.34, "C–C": 1.38, "C–Se": 1.92, "Se–Br": 2.6}, "neighbours": {"C1 and C10": "1 O at 1.34 to 1.35 Å and 2 C at 1.40 Å", "C2, C3, C5, C6, C9, C11, C13 and C14": "1 H at 1.08 Å and 2 C at 1.38 to 1.40 Å (C–C–C 119 to 120°)", "C4 and C8": "3 H at 1.08 to 1.09 Å and 1 O at 1.43 Å", "C7 and C12": "2 C at 1.39 Å (121° apart) and 1 Se at 1.92 Å", "H1, H2, H3, H4, H5, H6, H7, H8, H9, H10, H11, H12, H13 and H14": "1 C at 1.08 to 1.09 Å", "O1 and O2": "2 C at 1.34 to 1.43 Å (116 to 117° apart)", "Se": "2 C at 1.92 Å (104° apart) and 2 Br at 2.60 and 2.62 Å", "Br1 and Br2": "1 Se at 2.60 to 2.62 Å"}, "lowest_mixture_of_other_formulas": [{"formula": "C", "share_of_atoms": 0.364}, {"formula": "CH4", "space_group": "I-43m", "share_of_atoms": 0.303, "formation_energy_eV_per_atom": -0.258, "structure_is_from": "the Materials Project"}, {"formula": "(H3O)Br", "space_group": "R3m", "share_of_atoms": 0.303, "formation_energy_eV_per_atom": -0.827, "structure_is_from": "the Materials Project"}, {"formula": "Se", "share_of_atoms": 0.03}], "energy_above_that_mixture_meV_per_atom": 213}, "structure": {"cell": {"a": 7.676, "b": 8.589, "c": 11.505, "alpha": 85.06, "beta": 87.19, "gamma": 75.33}, "sites": [["C", "2i", 0.0334, 0.0469, 0.3339], ["C", "2i", 0.0445, 0.6633, 0.7046], ["C", "2i", 0.0836, 0.1906, 0.3008], ["C", "2i", 0.1119, 0.763, 0.3624], ["C", "2i", 0.1459, 0.9491, 0.6346], ["C", "2i", 0.1825, 0.273, 0.9784], ["C", "2i", 0.2242, 0.6621, 0.679], ["C", "2i", 0.2361, 0.8409, 0.036], ["C", "2i", 0.2296, 0.3829, 0.8959], ["C", "2i", 0.2403, 0.1069, 0.9648], ["C", "2i", 0.2748, 0.8031, 0.6423], ["C", "2i", 0.332, 0.3267, 0.7978], ["C", "2i", 0.349, 0.0515, 0.8681], ["C", "2i", 0.3941, 0.1624, 0.7846], ["H", "2i", 0.0031, 0.5529, 0.7279], ["H", "2i", 0.009, 0.7519, 0.3032], ["H", "2i", 0.0597, 0.7571, 0.4521], ["H", "2i", 0.1037, 0.3126, 0.0559], ["H", "2i", 0.1867, 0.0581, 0.6055], ["H", "2i", 0.1765, 0.7856, 0.1109], ["H", "2i", 0.1829, 0.8149, 0.9553], ["H", "2i", 0.2235, 0.1865, 0.2788], ["H", "2i", 0.1906, 0.5105, 0.9093], ["H", "2i", 0.2315, 0.6653, 0.3526], ["H", "2i", 0.3822, 0.7941, 0.0354], ["H", "2i", 0.3981, 0.9238, 0.857], ["H", "2i", 0.4143, 0.7999, 0.6198], ["H", "2i", 0.4779, 0.1198, 0.7094], ["O", "2i", 0.1655, 0.9096, 0.3334], ["O", "2i", 0.1858, 0.0105, 0.0492], ["Se", "2i", 0.4151, 0.4684, 0.6825], ["Br", "2i", 0.2802, 0.3573, 0.5121], ["Br", "2i", 0.4129, 0.4269, 0.1639]], "relaxed_in": "r²SCAN+rVV10", "before_relaxation": {"source": "a measured one from the Crystallography Open Database", "space_group": "P-1", "cell": {"a": 7.819, "b": 8.619, "c": 11.873, "alpha": 84.64, "beta": 85.76, "gamma": 75.57}, "sites": [["C", "2i", 0.0283, 0.0537, 0.3359], ["C", "2i", 0.0542, 0.6597, 0.7009], ["C", "2i", 0.0745, 0.1986, 0.3058], ["C", "2i", 0.1212, 0.7688, 0.369], ["C", "2i", 0.1458, 0.9487, 0.6398], ["C", "2i", 0.1899, 0.277, 0.9756], ["C", "2i", 0.2296, 0.6638, 0.6809], ["C", "2i", 0.236, 0.8472, 0.0337], ["C", "2i", 0.2373, 0.3855, 0.8941], ["C", "2i", 0.2471, 0.1122, 0.9619], ["C", "2i", 0.277, 0.8062, 0.6482], ["C", "2i", 0.3364, 0.3306, 0.7987], ["C", "2i", 0.3525, 0.0575, 0.8684], ["C", "2i", 0.3981, 0.1675, 0.7855], ["H", "2i", 0.0231, 0.5602, 0.7191], ["H", "2i", 0.0486, 0.7473, 0.3113], ["H", "2i", 0.0553, 0.7723, 0.4426], ["H", "2i", 0.1188, 0.3139, 0.0408], ["H", "2i", 0.1764, 0.0474, 0.6172], ["H", "2i", 0.1842, 0.7925, 0.0986], ["H", "2i", 0.1887, 0.8273, 0.9637], ["H", "2i", 0.1951, 0.1996, 0.2899], ["H", "2i", 0.2018, 0.4974, 0.9037], ["H", "2i", 0.2304, 0.6834, 0.3736], ["H", "2i", 0.3648, 0.8061, 0.0303], ["H", "2i", 0.3937, 0.9454, 0.8606], ["H", "2i", 0.3976, 0.8067, 0.6318], ["H", "2i", 0.4705, 0.1314, 0.7207], ["O", "2i", 0.1638, 0.9199, 0.3392], ["O", "2i", 0.1928, 0.016, 0.0463], ["Se", "2i", 0.4191, 0.4726, 0.6844], ["Br", "2i", 0.2916, 0.3606, 0.5231], ["Br", "2i", 0.4189, 0.4241, 0.1703]]}}, "measured": ["Measured at 133 K: a = 7.819 Å, b = 8.619 Å, c = 11.873 Å, α = 84.64°, β = 85.76° and γ = 75.57° (Verma et al., Chemical communications (Cambridge, England), 2016; COD 7118750). The relaxed volume is 5.2% smaller. In the measured cell, the relaxed fractional coordinates put every atom but H within 0.18 Å of its measured place, and every H within 0.33 Å. A measured place of H is often rough, above all where it was found with X-rays, which hardly see H and put it too near the atom that it is bonded to."], "notes_on_the_results": {"notes": ["DFT reaches this structure both by itself and after a learned potential has taken the relaxation's first steps. No distortion of lower symmetry was looked for, except any that an order of spins or orbitals brings, so the crystal may be unstable against one.", "Its volume ends 5% smaller than in the measured structure from which it began. The calculation leaves out thermal and zero-point expansion.", "The strongest bonds, judged by their lengths, form separate C₁₄H₁₄O₂SeBr₂ groups, and the shortest contact between those is H–H at 2.42 Å. Between atoms other than H it is O–O at 3.17 Å.", "The formation energy is relative to graphite, H₂ molecules, O₂ molecules, trigonal Se and solid Br₂.", "No moments survive from a start with parallel spins.", "The band gap is direct, at the zone-boundary point k = (0.5, 0.5, 0.5). Here k is in the reciprocal axes of the conventional cell."]}, "run_times": {"relaxation_and_ground_state": ["The learned potential PET-MAD, first guess at the structure, which DFT may not use (66 atoms): 46 s on 4 vCPUs (AMD EPYC).", "r²SCAN+rVV10 single point, 2 runs (66 atoms, 12 k-points, spin-polarised): 14 to 19 s each on 16 vCPUs (AMD EPYC).", "r²SCAN+rVV10 relaxation, 4 runs (66 atoms): from 18 s (12 k-points, 7 steps) to 38 s (60 k-points, 2 steps) on 16 vCPUs, summing to 2.1 min.", "r²SCAN+rVV10 single point with band energies, 2 runs (66 atoms, 12 k-points): 12 s (bands at 24 k-points) and 34 s (bands at 95 k-points) on 16 vCPUs (AMD EPYC).", "Together these used 57 vCPU-minutes."]}}